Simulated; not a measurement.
{"formula": "MgAl2SiN4", "space_group": "I-42m", "property": "point defect", "of": {"defect": "Li on Mg's site"}, "method": {"name": "DD-RSH-CAM supercell at one k-point, with the atoms held where r²SCAN left them after a search in PBEsol, and corrected for its size", "program": "VASP 6.6.1, with our DFT code for the band gap and the permittivities, and pydefect 0.10.1 for the correction", "known_error": "Four deep acceptors' levels were 0.4 to 1.2 eV deeper than measured."}, "notes": ["Charges from +1 to −1 were calculated, in a supercell of 80 atoms whose images lie 9.5 Å apart. There, at one mean-value k-point, away from Γ, VASP relaxed eight defect structures with PBEsol, and then, with r²SCAN, the best at each charge that the defect held. A relaxation stops, often at its first step in the second functional, once it is predicted to gain under 4 meV more in the first or 8 meV in the second, and that gain is counted. One that runs out of steps may have up to 50 meV left. The size correction (after Kumagai and Oba) uses a static permittivity of 7.8 to 8.6 by axis.", "Only the nearest neighbours are listed, so longer bonds may be left out.", "The remaining notes are on the crystal's structure and ground state.", "The gap in r²SCAN is typically 20 to 30% too narrow, by our tests."], "structure": {"cell": {"a": 4.466, "c": 8.417}, "sites": [["Mg", "2a", 0, 0, 0], ["Al", "4d", 0, 0.5, 0.25], ["Si", "2b", 0, 0, 0.5], ["N", "8i", 0.2211, 0.2211, 0.3737]], "relaxed_in": "r²SCAN", "starting_structure": "a calculated one from the Alexandria database"}, "values": {"host_band_gap_eV": 5.5, "stable_charges": [0, -1], "further_charges_may_be_stable": true, "transition_levels": [{"charges": "0/-1", "above_valence_band_eV": 1.8, "below_conduction_band_eV": 3.7}]}, "ground_state": {"method": "r²SCAN", "program": "our DFT code", "energy_above_hull_meV_per_atom": 43, "magnetic_order": "none"}, "notes_on_the_results": {"notes": ["VASP then ran DD-RSH-CAM on three of the defect's structures and on the perfect cell, with the atoms held. Those are the states that were stable in r²SCAN or might become so, and the hybrid hasn't tested any other charge. The valence-band top is the perfect cell's highest level, moved by r²SCAN's step from its k-point to the true top, and the gap of 5.5 eV is DD-RSH-CAM's by our DFT code. DD-RSH-CAM's share of exact exchange falls from 100% at short range to 24% at long range, which is the inverse of the crystal's electronic permittivity, and is half way between at 0.3 Å.", "As the Fermi level rises through the gap, the defect's charge goes from 0 to −1. (0/−1) lies 1.80 eV above the valence-band top and 3.70 eV below the conduction-band bottom. No positive state was found to be stable in the gap (but no starting structure put a second hole into the first one's distortion).", "Counting from the valence-band top, the study from r²SCAN's energies, in HSE06's gap of 4.5 eV, has (0/−1) at 1.39 eV. That puts (0/−1) 3.10 eV below HSE06's conduction-band bottom. That study's energy at a charge of 0 isn't plain r²SCAN's, whose self-interaction tends to spread a carrier. The trapped hole's energy is taken from its orbital, as calculated in the same structure without that carrier.", "At a charge of −1, it has 4 N at 2.06 Å, where Mg had 4 N at 2.06 Å. At a charge of 0, with one unpaired electron and 69% of the atoms' spin on one N, it has 4 N at 1.99 to 2.36 Å, where Mg had 4 N at 2.06 Å.", "With self-interaction taken out, the study in r²SCAN traps a hole 1.39 eV from the valence-band top, at a charge of 0. Methods can differ by half an eV or more on such a carrier, even on one structure."]}, "run_times": {"this_property": ["Our DFT code, r²SCAN DFPT permittivity and Born charges with their ground state (8 atoms, 5×5×5 k-mesh, further k-points of its own for the field's response): 9 s on 4 vCPUs (AMD EPYC).", "Our DFT code, RPA@r²SCAN dielectric matrix at one q-point with its ground state (8 atoms, 9 k-points, 753 empty bands, 150 eV screening cutoff): 12 s on 4 vCPUs (Intel Xeon).", "Our DFT code, DD-RSH-CAM single point (8 atoms, 75 k-points): 9 s on 16 vCPUs (Intel Xeon).", "Our DFT code, DD-RSH-CAM's screened stand-in single point with band energies (8 atoms, 75 k-points, bands at 4 k-points): 24 s on 16 vCPUs (AMD EPYC).", "Our DFT code, r²SCAN single point (8 atoms, 5×5×5 k-mesh): 6 s on 4 vCPUs (AMD EPYC).", "Our DFT code, HSE06 single point with band energies (8 atoms, 75 k-points, bands at 4 k-points): 20 s on 16 vCPUs (AMD EPYC).", "Our DFT code, r²SCAN single point with band energies (8 atoms, 245 k-points, bands at 4 k-points): 7 s on 4 vCPUs (AMD EPYC).", "Our DFT code, r²SCAN DFPT Γ-point phonons, permittivity and Born charges with their ground state (8 atoms, 5×5×5 k-mesh, further k-points of its own for the field's response): 16 s on 4 vCPUs (Intel Xeon 6975P-C).", "pydefect, finite-size charge corrections, 13 runs: 2 to 4 s each on 4 vCPUs (AMD EPYC), summing to 36 s.", "Its runs, timed or not, include those on the perfect crystal, and the semilocal search for the defect's structures."]}}